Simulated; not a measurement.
{"formula": "Ti3Ge", "space_group": "Pm-3m", "property": "Bader charges", "method": {"name": "r²SCAN, with Bader's analysis of the density", "program": "our DFT code", "known_error": "In our tests on over 100 crystals, our DFT code's and VASP's mean charges of an element differed by 0.01 e in the median, and by about 0.3 e at most, in perchlorates, where our DFT code's match a calculation with all the electrons."}, "notes": ["A Bader charge is not an oxidation state: in a salt it's usually smaller, and in an alloy it also counts how the atoms share the space.", "Our own script averages the atoms' charges, and gives any maximum of the density on a bond between two like atoms of a non-metal or metalloid to those atoms.", "Electrons between the atoms, as in an electride, count as an atom's unless the density has a maximum there."], "caution": "The crystal's structure or ground state is in some doubt; see the notes after the results.", "values": {"mean_charges_e": {"Ti": 0.63, "Ge": -1.9}, "mean_basin_volumes_Å3": {"Ti": 13.3, "Ge": 23.9}}, "structure": {"cell": {"a": 3.997}, "sites": [["Ti", "3c", 0, 0.5, 0.5], ["Ge", "1a", 0, 0, 0]], "relaxed_in": "r²SCAN", "starting_structure": "a calculated one from the Open Quantum Materials Database"}, "ground_state": {"method": "r²SCAN", "program": "our DFT code", "energy_above_hull_meV_per_atom": 89, "magnetic_order": "none"}, "notes_on_the_results": {"notes": ["The remaining notes are on the crystal's structure and ground state.", "Another structure of this formula, one built by analogy in space group P4_2/n, lies 83 meV per atom below the crystal.", "Another structure of this formula, one from the Materials Project in space group I-4, lies 73 meV per atom below the crystal."]}, "run_times": {"this_property": ["Our DFT code, r²SCAN single point with Bader charges (4 atoms, 3,456 k-points): 20 s on 4 vCPUs (Intel Xeon)."]}}